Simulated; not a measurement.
{"material": "amorphous Hf₉₅Ge₅ oxide", "nominal_atomic_percent": {"Ge": 1.67, "Hf": 31.67, "O": 66.67}, "how_its_cells_were_made": "The learned potential PET-MAD-S 1.6 cooled 6 melts of about 99 atoms (starting temperature 4200 to 4500 K) at 92 to 99 K/ps, with its pressure corrected to DFT's, to 45% of their starting temperature, and then to 300 K in a few ps. VASP, in r²SCAN+rVV10 without spin, then relaxed each glass's atoms and volume at 0 K. Springs kept the hot anions from pairing. So fast a quench leaves more disorder than a real glass has, and the composition may really crystallise or unmix.", "cells": 6, "density": {"method": "The volume that VASP's r²SCAN+rVV10 gave after the learned potential's quench.", "known_error": "It was 4% from the measured density (root mean square) in 45 oxide glasses and dense films.", "g_per_cm3": 9.23}, "thermal_conductivity": {"method": "Calculated by the harmonic theory of Allen and Feldman, in r²SCAN+rVV10 without spin, by our plane-wave PAW DFT code. That relaxed each cell's atoms again at its volume, to 0.003 eV/Å, and found its force constants by perturbation theory, at 500 eV and Γ. They were interpolated to 4×4×4 wavevectors, with the long-ranged forces of the Born charges. A mode's diffusivity sums its couplings to the others by the heat flux, and we gave that sum's delta function a Gaussian's standard deviation of 1.1 to 1.2 meV, which is four spacings of the lower half of the modes. The modes have Bose–Einstein statistics, and the structure is frozen at every temperature. Anharmonicity, the long free paths of sound waves, any electrons' heat and a film's interfaces are left out.", "known_error": "It usually reads low, and it failed its check on films. For about 55 bulk oxide glasses at room temperature, it gave a median 0.8 of the measured value, and 0.65 to 1.1 for eight in ten. About a quarter of those were measured as diffusivities, which we multiplied by our own heat capacities. For 19 oxide and nitride films the median was 0.8 too, but that range was 0.5 to 1.6, and it predicted the changes between one laboratory's films no better than assuming none. In–Zn and In–Ga–Zn oxides read 0.45 to 0.75, and no oxide of Hf or Zr could be checked. Other temperatures are nearly unchecked, and the cold values can be much lower still, as Si₃N₄'s was at 100 K.", "numerical_tests": "In tests on three to fourteen oxide cells each, other k-points, a higher cutoff or HSE06 moved the value at 300 K by under 2%. Twice the atoms moved Al₂O₃'s by 2%, and SiO₂'s by −1 ± 8%. VASP's force constants, with our own sum, agreed within 3% in two cells.", "cautions": ["Some of these results are doubtful; see the notes after them."], "at_300_k_w_per_m_k": 0.831, "its_standard_error_over_the_cells": 0.01, "by_cell_at_300_k_w_per_m_k": {"1": 0.822, "2": 0.839, "3": 0.869, "4": 0.82, "5": 0.856, "6": 0.781}, "thermal_diffusivity_at_300_k_mm2_per_s": 0.327, "by_temperature_w_per_m_k": {"100 K": 0.407, "150 K": 0.561, "200 K": 0.68, "250 K": 0.768, "300 K": 0.831, "400 K": 0.911, "500 K": 0.956, "600 K": 0.983}, "notes_on_the_results": {"cautions": ["In cells 1 and 5, some interpolated modes away from Γ are imaginary, and are left out."]}}, "minimum_thermal_conductivity": {"method": "Cahill and Pohl's formula, for comparison, with the speeds of sound from Voigt's averages of VASP's r²SCAN+rVV10 elastic constants. For those a learned potential proposed how the ions follow a strain.", "known_error": "For about 75 oxides and nitrides, the value at 300 K was a median 1.0 times the measured one, and 0.7 to 1.6 for eight in ten. Such cells' Young's moduli average about a fifth under the measured ones, so the speeds are probably a tenth low.", "longitudinal_and_transverse_speeds_km_per_s": [4.62, 2.44], "at_300_k_w_per_m_k": 0.9, "at_high_temperature_w_per_m_k": 0.99}, "thermodynamics": {"method": "Our harmonic sums over the same r²SCAN+rVV10 modes of our DFT code, at constant volume.", "known_error": "They weren't checked against measurements. They leave out anharmonicity, expansion, the glass transition and the configurational entropy.", "heat_capacity_j_per_g_k": {"100 K": 0.116, "150 K": 0.172, "200 K": 0.217, "250 K": 0.25, "300 K": 0.275, "400 K": 0.307, "500 K": 0.325, "600 K": 0.336}, "vibrational_entropy_at_300_k_j_per_k_and_mole_of_atoms": 20.2, "zero_point_energy_mev_per_atom": 68.1}, "vibrations": {"method": "Our sums over the same harmonic r²SCAN+rVV10 modes and Allen–Feldman diffusivities of our DFT code, with the cells pooled. A participation ratio is 1 where all atoms share a mode's energy equally.", "known_error": "They weren't checked against measurements. In four cells of various glasses, VASP's wavenumbers agreed within about 5 cm⁻¹ (root mean square). So small a cell describes the lowest band poorly, and overstates a localised mode's participation ratio.", "columns": ["per cent of the modes", "their mean diffusivity in mm²/s", "per cent of the conductivity at 300 K", "their mean participation ratio at Γ", "per cent of the infrared intensity at Γ, by the Born charges of every cell"], "by_wavenumber_per_cm": {"0 to 50": [1.9, 0.756, 5.7, 0.16, 0.1], "50 to 100": [8.2, 0.458, 15.1, 0.24, 0.7], "100 to 150": [10.1, 0.383, 15.3, 0.26, 1.4], "150 to 200": [9.4, 0.331, 11.9, 0.32, 3.1], "200 to 250": [7.8, 0.238, 6.8, 0.35, 5.7], "250 to 300": [6.7, 0.256, 6.0, 0.33, 11.3], "300 to 350": [6.2, 0.279, 5.7, 0.32, 13.3], "350 to 400": [6.8, 0.308, 6.5, 0.33, 16.2], "400 to 450": [7.0, 0.32, 6.5, 0.33, 13.2], "450 to 500": [7.1, 0.299, 5.7, 0.32, 9.2], "500 to 550": [6.7, 0.277, 4.5, 0.3, 7.1], "550 to 600": [5.5, 0.276, 3.4, 0.28, 6.3], "600 to 650": [4.2, 0.277, 2.4, 0.27, 3.8], "650 to 700": [3.6, 0.31, 2.0, 0.27, 2.3], "700 to 750": [3.4, 0.27, 1.5, 0.24, 2.3], "750 to 800": [2.9, 0.189, 0.8, 0.16, 1.7], "800 to 850": [1.7, 0.1, 0.2, 0.08, 1.5], "850 to 900": [0.7, 0.071, 0.1, 0.05, 0.6], "900 to 950": [0.1, 0.028, 0.0, 0.02, 0.2]}}, "dielectric_response": {"method": "Perturbation theory in r²SCAN+rVV10 by our DFT code, on a shifted 2×2×2 mesh, with the ions' part from the harmonic modes at Γ. One soft mode can dominate that part in a cell, so these are medians over every cell.", "known_error": "These weren't themselves checked against measurements. In 356 oxide cells both constants were a median 2% above those of a method in VASP, whose static constant erred by about 25% against measured oxides. That one was 1.6 to 1.8 times too high for five of nine films with much La or Zr, and only 0.4 to 0.6 of the four highest measured constants, those of Nb₂O₅, SrTa₂O₆, LaLuO₃ and a bismuth borate.", "electronic_dielectric_constant": 4.34, "static_dielectric_constant": 20.2, "mean_born_charges_e": {"Ge": 3.77, "Hf": 4.99, "O": -2.46}}, "run_times": ["r²SCAN+rVV10 relaxation, perturbation theory with a field and Allen–Feldman sums in our DFT code, 6 runs (99 atoms): 789 to 941 s each on 16 vCPUs (AMD EPYC)."]}